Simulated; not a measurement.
{"formula": "Ba3InP3", "space_group": "Pnma", "property": "relaxed structure and formation energy", "method": {"name": "r²SCAN+rVV10", "program": "dft", "known_error": "On compounds with a large volume per atom in our tests, it missed measured formation enthalpies by 0.06 eV per atom and volumes by 1.7% on average. Its competing phases and elements may have used any of our builds. Put on one zero, their energies agreed within 0.13 meV per atom in nine of ten, but about one magnetic run in fifty ended in another state."}, "notes": ["A learned potential took the relaxation's first steps, and DFT finished it. No distortion of lower symmetry was looked for, except any that an order of spins or orbitals brings, so the crystal may be unstable against one.", "The hull is built from a list of measured and predicted phases of these elements, in the same method. Most of those were relaxed by a learned potential and then loosely by DFT, which in a few left the potential's cell as it was.", "A label such as Ba1 counts that element's sites, in the structure's order.", "The formation energy is relative to bcc Ba, fcc In and black P (measured enthalpies usually start from red P or else from white P, which lies higher)."], "caution": "Some of these results are doubtful; see the notes after them.", "structure": {"cell": {"a": 13.748, "b": 4.5, "c": 14.124}, "sites": [["Ba", "4c", 0.0829, 0.25, 0.1066], ["Ba", "4c", 0.2768, 0.25, 0.303], ["Ba", "4c", 0.3652, 0.25, 0.0021], ["In", "4c", 0.0529, 0.25, 0.7038], ["P", "4c", 0.0409, 0.25, 0.3503], ["P", "4c", 0.0843, 0.25, 0.8835], ["P", "4c", 0.2294, 0.25, 0.6303]], "relaxed_in": "r²SCAN+rVV10", "before_relaxation": {"source": "a calculated one from the Alexandria database", "space_group": "Pnma", "cell": {"a": 13.958, "b": 4.528, "c": 14.365}, "sites": [["Ba", "4c", 0.0838, 0.25, 0.1054], ["Ba", "4c", 0.2796, 0.25, 0.3035], ["Ba", "4c", 0.369, 0.25, 0.0073], ["In", "4c", 0.0491, 0.25, 0.705], ["P", "4c", 0.045, 0.25, 0.3496], ["P", "4c", 0.0806, 0.25, 0.8832], ["P", "4c", 0.226, 0.25, 0.6324]]}}, "values": {"formation_energy_eV_per_atom": -1.162, "energy_above_hull_meV_per_atom": 0, "cohesive_energy_eV_per_atom": 4.01, "band_gap_eV": 0.84, "gap_is_direct": true, "least_direct_gap_eV": 0.84, "density_g_per_cm3": 4.71, "volume_Å3_per_atom": 31.2, "magnetic_order": "none", "dimensions_of_bonding": 3, "is_polar": false, "nearest_neighbours_Å": {"In–P": 2.57, "Ba–P": 3.15}, "neighbours": {"Ba1": "6 P at 3.15 to 3.49 Å [BaP₆ octahedron, uneven bonds, angles 81 to 95°]", "Ba2 and Ba3": "5 P at 3.16 to 3.37 Å [distorted BaP₅ square pyramid]", "In": "4 P (1 at 2.57, 1 at 2.64 and 2 at 2.70 Å) [InP₄ tetrahedron, angles 104 to 113°]", "P1": "2 In at 2.70 Å (113° apart) and 5 Ba at 3.19 to 3.49 Å", "P2": "1 In at 2.57 Å and 5 Ba (1 at 3.15, 2 at 3.16 and 2 at 3.22 Å)", "P3": "1 In at 2.64 Å and 6 Ba (2 at 3.17, 2 at 3.32 and 2 at 3.44 Å)"}, "shortest_distances_of_other_pairs_Å": {"Ba–In": 3.54, "Ba–Ba": 3.85}, "lowest_mixture_of_other_formulas": [{"formula": "Ba5P4", "space_group": "Cmce", "share_of_atoms": 0.429, "formation_energy_eV_per_atom": -1.291, "structure_is_from": "the Materials Project"}, {"formula": "Ba3In2P4", "space_group": "C2/c", "share_of_atoms": 0.429, "formation_energy_eV_per_atom": -1.027, "structure_is_from": "the Materials Project"}, {"formula": "BaInP", "space_group": "Pnma", "share_of_atoms": 0.143, "formation_energy_eV_per_atom": -0.967, "structure_is_from": "Alexandria"}], "energy_above_that_mixture_meV_per_atom": -30}, "notes_on_the_results": {"notes": ["Through its 6 P, Ba1 shares a face with 1 Ba, edges with 6 Ba and 2 In, and corners with 11 Ba (Ba–P–Ba 111 to 161°) and 3 In. Through its 5 P, Ba2 shares a face with 1 Ba, edges with 4 Ba and 2 In, and corners with 11 Ba (Ba–P–Ba 76 to 161°) and 2 In. Through its 5 P, Ba3 shares edges with 6 Ba and 3 In, and corners with 10 Ba (Ba–P–Ba 76 to 153°) and 2 In. Through its 4 P, In shares edges with 7 Ba, and corners with 7 Ba and 2 In (In–P–In 113°).", "Learned potentials relaxed some other structures of this formula and put them higher, and DFT didn't calculate them, so one may still be lower. The nearest is in space group Cmce, and is estimated to lie about 25 meV per atom higher.", "The relaxed crystal is itself among the listed phases, one built by analogy with a form of Ba₃InAs₃.", "No moments survive from a start with parallel spins.", "The band gap is direct, at Γ.", "At its size, the gap in r²SCAN+rVV10 is typically 20 to 40% too narrow, by our tests, and can be under half the real one."]}, "run_times": {"relaxation_and_ground_state": ["The learned potential PET-MAD, first guess at the structure, which DFT may not use (28 atoms): 10 s on 4 vCPUs (AMD EPYC).", "r²SCAN+rVV10 single point, 2 runs (28 atoms): 19 s (12 k-points, spin-polarised) and 22 s (60 k-points) on 16 vCPUs (AMD EPYC).", "r²SCAN+rVV10 relaxation (28 atoms, 24 k-points, 5 steps): 21 s on 16 vCPUs (AMD EPYC).", "r²SCAN+rVV10 single point with band energies, 2 runs (28 atoms, 32 k-points): 13 s (bands at 4 k-points) and 44 s (bands at 66 k-points) on 16 vCPUs (AMD EPYC).", "Together these used 32 vCPU-minutes."]}}